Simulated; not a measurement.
{"formula": "Rh3Pt12Zn", "space_group": "P4/mmm", "property": "orbital make-up of the electronic states", "method": {"name": "r²SCAN, with Löwdin's projections of the states", "program": "our DFT code", "known_error": "In our tests on 61 crystals, our DFT code and VASP agreed within 0.05 eV on a centre and 1 point on a share nine times in ten, but another choice of orbitals often changes a share by 10 to 60% of itself, and typically moves a centre by 0.1 eV, or by 0.3 for an early metal's d and 0.7 for a metal's p."}, "notes": ["Our DFT code projects the states on free atoms' orbitals, made orthogonal by Löwdin's method, and our own script averages over energy, so counts and shares are approximate.", "A shell's centre is the mean energy of the middle 80% of its filled states, over all its element's atoms, and its marks are the means around their 10% and 90% points. Its count includes its share of the bonds, so a formally empty shell has one too.", "In our tests against measurement (in arXiv:1505.05245 and arXiv:2007.11150), r²SCAN put the d states of Zn and Cd 1.6 to 3.2 eV too high.", "Energies are from the Fermi level, and states are counted down to −12 eV, or −17 for Zn 3d. A shell may have gaps between its marks, so its centre is a mean and needn't be a level. Weight in a distant band can pull a mark far out, and the centre too.", "Densities of states are of both spins, and are converged to about 5%, except beside narrow peaks and in dips. Those at the Fermi level are averaged over about 0.1 eV, so beside a steep edge they take in its tail.", "The rest of the states lies in shells that aren't named, such as most elements' outer s, or in no orbital, as between the atoms. Most metals' empty p shells aren't projected on, so their neighbours' counts and shares take in part of that weight.", "These states are calculated without spin–orbit coupling, which would split Pt 5d.", "The remaining notes are on the crystal's structure and ground state.", "The magnetic orders were compared without spin–orbit coupling, which is strong on Rh, and can change which is lowest.", "r²SCAN can give a metal moments that are too large, or that the real one lacks, and can choose the wrong order."], "values": {"filled_shells": {"Rh 4d": {"electrons_per_atom": 8.2, "centre_eV": -2.65, "lower_mark_eV": -5.8, "upper_mark_eV": -0.4}, "Pt 5d": {"electrons_per_atom": 8.9, "centre_eV": -3.57, "lower_mark_eV": -6.2, "upper_mark_eV": -0.9}, "Zn 3d": {"electrons_per_atom": 10.0, "centre_eV": -7.23, "lower_mark_eV": -7.6, "upper_mark_eV": -5.9}}, "states_at_the_fermi_level_per_eV_per_atom": 1.22, "mean_states_per_eV_per_atom_in_ranges_from_the_fermi_level": {"−1.5 to 0 eV": 1.19, "−0.3 to 0 eV": 1.28, "0 to 0.3 eV": 1.22, "0 to 1.5 eV": 0.62}, "shares_at_the_fermi_level_percent": {"Pt 5d": 68, "Rh 4d": 27, "the rest": 5}, "states_at_the_fermi_level_per_eV_per_atom_of_its_element": {"Rh 4d": 1.76, "Pt 5d": 1.1, "Zn 3d": 0.01}}, "structure": {"cell": {"a": 3.904, "c": 15.653}, "sites": [["Rh", "1a", 0, 0, 0], ["Rh", "2g", 0, 0, 0.2489], ["Pt", "1c", 0.5, 0.5, 0], ["Pt", "1d", 0.5, 0.5, 0.5], ["Pt", "2h", 0.5, 0.5, 0.2514], ["Pt", "4i", 0, 0.5, 0.1252], ["Pt", "4i", 0, 0.5, 0.3763], ["Zn", "1b", 0, 0, 0.5]], "relaxed_in": "r²SCAN", "starting_structure": "a calculated one from the Alexandria database"}, "ground_state": {"method": "r²SCAN", "program": "our DFT code", "energy_above_hull_meV_per_atom": 12, "magnetic_order": "ferromagnetic"}, "notes_on_the_results": {"notes": ["Within 1.5 eV of the Fermi level the density of states, per eV and atom and averaged over about 0.1 eV, is highest (1.31) at −0.10 eV. Within 1.5 eV of the Fermi level it is lowest (0.25) at +1.15 eV."]}, "run_times": {"this_property": ["Our DFT code, r²SCAN single point with density of states, 2 runs (16 atoms, 1,445-point k-mesh for the density of states, spin-polarised): 60 s (243 k-points) and 2.1 min (784 k-points) on 16 vCPUs (AMD EPYC)."]}}